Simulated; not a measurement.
{"formula": "Sc4MgIn5", "space_group": "P4/mmm", "property": "Bader charges", "method": {"name": "r²SCAN, with Bader's analysis of the density", "program": "our DFT code", "known_error": "In our tests on over 100 crystals, our DFT code's and VASP's mean charges of an element differed by 0.01 e in the median, and by about 0.3 e at most, in perchlorates, where our DFT code's match a calculation with all the electrons."}, "notes": ["Sites are numbered by element in the order of the structure's list, and are given only where an element's atoms differ by 0.05 e or more.", "A Bader charge is not an oxidation state: in a salt it's usually smaller, and in an alloy it also counts how the atoms share the space.", "Our own script averages the atoms' charges, and gives any maximum of the density on a bond between two like atoms of a non-metal or metalloid to those atoms.", "Electrons between the atoms, as in an electride, count as an atom's unless the density has a maximum there.", "The remaining notes are on the crystal's structure and ground state.", "r²SCAN can give a metal moments that are too large, or that the real one lacks, and can choose the wrong order."], "caution": "The crystal's structure or ground state is in some doubt; see the notes after the results.", "values": {"mean_charges_e": {"Sc": 1.24, "Mg": 1.49, "In": -1.29}, "charges_of_unlike_sites_e": {"In1": -1.26, "In2": -1.34, "In3": -1.26}, "mean_basin_volumes_Å3": {"Sc": 14.0, "Mg": 7.6, "In": 32.0}}, "structure": {"cell": {"a": 3.199, "c": 21.822}, "sites": [["Sc", "2g", 0, 0, 0.2008], ["Sc", "2g", 0, 0, 0.4004], ["Mg", "1a", 0, 0, 0], ["In", "1d", 0.5, 0.5, 0.5], ["In", "2h", 0.5, 0.5, 0.1003], ["In", "2h", 0.5, 0.5, 0.3004]], "relaxed_in": "r²SCAN", "starting_structure": "a calculated one from the Alexandria database"}, "ground_state": {"method": "r²SCAN", "program": "our DFT code", "energy_above_hull_meV_per_atom": 51, "magnetic_order": "antiferromagnetic", "kind_of_order_is_decided_in_this_method": false}, "notes_on_the_results": {"notes": ["The remaining notes are on the crystal's structure and ground state.", "The magnetic order is undecided, since the lowest states are too close to rank with confidence."]}, "run_times": {"this_property": ["Our DFT code, r²SCAN single point with Bader charges (10 atoms, 484 k-points, spin-polarised): 34 s on 16 vCPUs (AMD EPYC)."]}}